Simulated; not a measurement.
{"formula": "BiUTe", "space_group": "P4/nmm", "property": "band gap", "method": {"name": "HSE06, without phonons or spin–orbit coupling", "program": "dft", "known_error": "In our tests HSE06 left no gap in two magnets that are measured to have one of about 1 eV or more."}, "notes": ["The calculation keeps the crystal's symmetry, so it could miss a gap that needs orbitals or charges to order, or atoms to pair.", "The remaining notes are on the crystal's structure and ground state.", "A partly filled 5f shell has several states in r²SCAN, and a calculation can end in one that is up to 0.1 eV per atom above the lowest, with another gap and another ranking of the magnetic orders. In our tests, r²SCAN's volumes for metals with moments on uranium ran from 4% too small to 7% too large.", "DFT can miss strong correlation in the 5f bands of uranium, so the real states at the Fermi level may be quite different.", "r²SCAN+rVV10 can give a metal moments that are too large, or that the real one lacks, and can choose the wrong order."], "caution": "Some of these results are doubtful; see the notes after them.", "values": {"band_gap_eV": 0.0}, "structure": {"origin_choice": 2, "cell": {"a": 4.423, "c": 9.37}, "sites": [["Bi", "2a", 0.75, 0.25, 0], ["U", "2c", 0.25, 0.25, 0.281], ["Te", "2c", 0.25, 0.25, 0.6287]], "relaxed_in": "r²SCAN+rVV10", "starting_structure": "a calculated one from the Materials Project"}, "ground_state": {"method": "r²SCAN+rVV10", "program": "dft", "energy_above_hull_meV_per_atom": 0, "band_gap_eV": 0.0, "band_gap_with_spin_orbit_eV": 0.0, "magnetic_order": "ferromagnetic", "kind_of_order_is_decided_in_this_method": false}, "notes_on_the_results": {"notes": ["Neither spin has a gap at the Fermi level in HSE06.", "HSE06's state is the lower of two that were found with the d or f orbitals filled differently, by 6 meV per atom.", "The remaining notes are on the crystal's structure and ground state.", "The ground state's moments on uranium are the spins alone, without the orbital moments that spin–orbit coupling brings. The real moments on uranium, and their order, may be quite different, and in many such metals they vanish.", "The magnetic order is undecided, since the lowest states are too close to rank with confidence."]}, "run_times": {"this_property": ["HSE06 single point with band energies, 2 runs (6 atoms, 72 k-points, bands at 6 k-points, spin-polarised): 3.2 to 3.6 min each on 16 vCPUs (AMD EPYC).", "PBEsol+U single point, 3 runs (6 atoms, 16 k-points, spin-polarised): 7 to 9 s each on 4 vCPUs (AMD EPYC), summing to 24 s.", "PBEsol+U search for the lowest filling of the orbitals (6 atoms, 16 k-points, spin-polarised, light settings): 25 s on 4 vCPUs (AMD EPYC).", "Together these used 1.9 vCPU-hours."]}}